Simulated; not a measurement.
{"formula": "Cu3PSe4", "space_group": "Pmn2_1", "property": "lattice thermal conductivity", "of": {"temperature_K": 600}, "method": {"name": "the phonons' Boltzmann equation with three-phonon, four-phonon and isotope scattering, and wave-like tunnelling between branches, on forces from r²SCAN", "program": "The DFT code, phono3py 4.13 and FourPhonon 1.3, with our own scripts for the force constants", "known_error": "In our tests near 300 K, some in PBEsol, crystals that were too anharmonic for this method or had imaginary modes came out at 0.3 to 4 times the measured value."}, "notes": ["An element's sites are numbered in the order in which the structure lists them.", "Wavevectors q are in the reciprocal axes of the conventional cell.", "The remaining notes are on the crystal's structure and ground state.", "r²SCAN puts Cu's and Ag's filled d levels too high, so such a compound's gap is typically 0.6 to 1.1 eV too narrow, and can close."], "caution": "Some of these results are doubtful; see the notes after them.", "values": {"conductivity_W_per_m_K": null}, "structure": {"cell": {"a": 7.675, "b": 6.668, "c": 6.377}, "sites": [["Cu", "2a", 0, 0.1539, 0], ["Cu", "4b", 0.2465, 0.3242, 0.4897], ["P", "2a", 0, 0.8275, 0.4989], ["Se", "2a", 0, 0.1453, 0.623], ["Se", "2a", 0, 0.8214, 0.1423], ["Se", "4b", 0.2427, 0.6639, 0.6168]], "relaxed_in": "r²SCAN", "starting_structure": "a measured one from the Crystallography Open Database"}, "ground_state": {"method": "r²SCAN", "program": "dft", "energy_above_hull_meV_per_atom": 0, "magnetic_order": "none"}, "notes_on_the_results": {"notes": ["The conductivity isn't settled, since in displacements as large as thermal motion's at 600 K the cubic forces are 33.6% of the harmonic ones, and we trust force constants of the lattice at rest only up to 30%. The fitted force constants give no imaginary phonon.", "Its phonons' widths are on average 8.2% of their frequencies, where we trust this perturbation theory only up to 8%. Without four-phonon scattering, whose calculated rates are unsure once they are so high, the mean width would be 5.4%. The solution itself came to 1.44 W/(m K), as a mean over directions. That and the figures below may be far off, and count as no values. In our tests, crystals that were too anharmonic mostly came out at 0.4 to 0.9 times their measured conductivities, but CuI at 4 times. The force constants were fitted to the forces in 86 randomly displaced supercells, with Born charges found by perturbation theory with r²SCAN.", "By direction, the solution came to 1.38 W/(m K) along a, 1.30 along b and 1.64 along c.", "The heat capacity is 2.00 MJ/(m³ K). In displacements as large as classical thermal motion's, the cubic forces are 34% of the harmonic ones. The strongest bonds set that figure, which says little of a loosely held atom. Over all the modes, most of which carry little heat, the phonons' widths are on average 8.2% of their frequencies, and would be 5.4% without four-phonon scattering. Four-phonon collisions make 19% of the scattering of those that carry the heat.", "Half of the heat is carried by phonons below 30 cm⁻¹, and nine tenths below 63, in a spectrum that reaches 379 and whose widest gap runs from 222 to 341. Half is carried by free paths of over 49 nm, in modes that hold 0.26% of the heat capacity. Half is carried by phonons that are faster than 2.1 km/s, and half by those that live longer than 20 ps. These medians follow whichever modes still carry the heat, so more scattering can raise them.", "By frequency, 21% of the heat is carried below 20 cm⁻¹, and from there, in steps of 10 cm⁻¹, the shares are 29, 20, 15, 3, 2, 2, 2 and 1%, with 4% above 100. By branch, counted from the lowest at each wavevector, the first 6 carry 31, 32, 24, 1, 0 and 1%, and the other 42 together 11%.", "These are the 8 modes with the largest shares of the heat on this mesh of 441 wavevectors, each with its number of equivalent wavevectors, its frequency, speed and lifetime, and their joint share: branch 3 at q = (0, 0, 1/9), ×2, 30 cm⁻¹, 5.0 km/s, 30 ps, 5.5%; branch 2 at q = (0, 0, 1/9), ×2, 13 cm⁻¹, 2.2 km/s, 110 ps, 3.7%; branch 3 at q = (0, 1/7, 0), ×2, 32 cm⁻¹, 4.3 km/s, 20 ps, 3.6%; branch 1 at q = (1/7, 0, 0), ×2, 13 cm⁻¹, 2.2 km/s, 93 ps, 3.5%; branch 2 at q = (1/7, 1/7, 1/9), ×8, 28 cm⁻¹, 2.5 km/s, 20 ps, 3.1%; branch 3 at q = (0, 1/7, 1/9), ×4, 41 cm⁻¹, 4.2 km/s, 12 ps, 3.1%; branch 2 at q = (1/7, 0, 0), ×2, 14 cm⁻¹, 2.3 km/s, 74 ps, 3.1%; branch 1 at q = (1/7, 0, 1/9), ×4, 19 cm⁻¹, 2.2 km/s, 45 ps, 3.0%. The modes nearest Γ also stand for the longer waves that the mesh misses, so their shares, and those of the lowest frequencies, depend on the mesh. The four-phonon rates are sampled at random, so the lifetime and share of a mode that is scattered mostly that way can be far off.", "It would be 23% higher without four-phonon scattering, the same with one isotope of each element, and the same by relaxation times, which treat every collision as resisting the flow. Tunnelling between modes gives 12% of it, or 0.17 W/(m K), which is left out of the shares of the heat above. Our own correction for the longest sound waves, which phono3py's mesh samples poorly, gives 19% of the conductivity. In grains of 100 nm, whose walls scatter every phonon, it is 0.96 W/(m K), or 67% as much. Of the heat in those grains, tunnelling aside, half is carried below 37 cm⁻¹ and nine tenths below 83, and the lowest three branches carry 81%. With the bulk crystal's tunnelling, the conductivity within such a grain is 0.94 W/(m K) along a, 0.88 along b and 1.07 along c. Tunnelling isn't calculated again for the mean values without four-phonon scattering, with one isotope of each element and in grains, but is held at 0.17 W/(m K).", "By the fitted force constants, the lowest optical mode at Γ is 49 cm⁻¹, moving the atoms mostly along a, with 54% of its kinetic energy on Cu (52% on Cu2) and 45% on Se (22% on Se2 and 21% on Se1); and the lowest mode of the waves that double the cell, at q = (0, 1/2, 0), is 41 cm⁻¹, moving the atoms mostly along a, with 52% of its kinetic energy on Se (24% on Se3 and 15% on Se1) and 42% on Cu (27% on Cu2 and 16% on Cu1).", "At 600 K its phonons are strongly damped. Heat then also shifts their frequencies, which is left out, and can change the value by a third or more.", "A separate calculation of its harmonic spectrum, by frozen waves, found no imaginary mode at its own wavevectors."]}, "run_times": {"this_property": ["Drawing of randomly displaced supercells: 2 s on 4 vCPUs (AMD EPYC).", "r²SCAN single point, 90 runs: from 33 s (48 atoms, 18 k-points) to 2.8 min (80 atoms, 18 k-points) on 16 vCPUs (AMD EPYC), summing to 1.8 h.", "r²SCAN DFPT permittivity and Born charges with their ground state (16 atoms, 120 k-points, further k-points of its own for the field's response): 3.1 min on 16 vCPUs (AMD EPYC).", "phono3py and FourPhonon, phonon Boltzmann transport with three-phonon scattering and randomly sampled four-phonon processes, after a fit of force constants to given forces (16 atoms, 441 three-phonon q-points): 3.2 min on 16 vCPUs (Intel Xeon).", "Together these used 31 vCPU-hours."]}}